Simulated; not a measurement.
{"material": "amorphous SiO₂/largely crystalline HfO₂ with an oxide layer of 50% Ce and 50% Gd, at 10.9×10¹⁴ cations/cm²", "family": "thinner and thicker dipole layers between amorphous silica and largely crystalline hafnia", "design": {"dopant": "Ce", "codopant": "Gd", "share": 50, "cations": 12}, "added_cations_1e14_per_cm2": {"Ce": 5.44, "Gd": 5.44}, "method": "Learned potentials made this structure. NEP89 quenched the two films, and PET-MAD relaxed them, and then, with every mass set to 25 u, melted the middle of the stack at 5000 K, held it at 3200 K for 4.5 ps, cooled it to 1400 K in 9 ps and then to 100 K, and relaxed it. r²SCAN in VASP at 420 eV (PAW, Γ point, dipole correction) then relaxed it for up to 12 steps, towards 0.12 eV/Å. Atoms tagged 0 stayed where the potentials put them, and those tagged 2 moved as one body. A threshold shift is the vacuum step of a blank, which is the same stack with a layer of HfO₂, less this stack's. The learned potential is poor for open 4f shells, so it melted Y in place of Gd, and only the DFT relaxation tells the two apart. There Gd is trivalent, with its 4f electrons held in the core, so their levels are left out of the gap. Our DFT code has no PAW file of Eu, Gd or Yb with 4f in the core, so VASP calculated these cells. The undoped ones are our DFT code's. The blank's layer has as many cations as this one. What HSE06 adds to the blank is taken from a blank with eight. No cell was tested for whether bonds still join the silica to the hafnia.", "check_against_measurements": "At this dose the method failed its check. With La, Al and Y, mean shifts from the blank were 0.37 V off, where predicting no shift gives 0.29, though the three came out in the measured order. From the stack with no layer, which wasn't the check's zero, they were 0.20 V off. The measured values were interpolated or scaled from other doses, and the other elements and quantities are unchecked at this one. No measured shift was compared for Ce. Measured with Gd alone, in other stacks: about −0.35 V from a cap of unknown dose, though +0.11 V without the gate's silicon overlayer (Caraveo-Frescas et al., Applied Physics Letters, 2012).", "limits": "There is no silicon channel, gate metal or fixed charge, and the layer was put at the interface by hand. The potentials have no explicit long-range electrostatics. PET-MAD's energies favour large dipoles more than r²SCAN's do, so it probably exaggerates differences between layers. The slab's free faces can set its gap. The melt's height is fixed by an assumed volume for each oxide, which the added thickness mostly repeats.", "note": "This is one small glass. Its step scatters from glass to glass by 0.6 to 1.2 V, depending on the layer, so only the mean of many is a prediction. A state's shares are of its weight inside VASP's PAW spheres, and another division would give other shares.", "zero_of_the_shifts": "The blank only adds HfO₂ to HfO₂, which should shift nothing, yet its vacuum step lies 0.41 ± 0.05 V from that of the stack with no layer, for an unknown cause. So the zero of these shifts is unsure by about that much, and those from the blank were mostly more negative than the measured ones.", "threshold_shift_of_all_cells_V": {"mean": -0.702, "standard_error": 0.07, "cells": 125, "mean_from_the_stack_with_no_layer": -0.285}, "r2SCAN": {"vacuum_step_hafnia_less_silica_eV": 0.102, "slab_gap_eV": 0.889, "highest_filled_state_shares": {"Si": 0.0, "O": 0.93, "Hf": 0.06, "Ce": 0.0, "Gd": 0.01}, "lowest_empty_state_shares": {"Si": 0.0, "O": 0.02, "Hf": 0.0, "Ce": 0.98, "Gd": 0.0}, "threshold_shift_V": -1.605, "largest_force_left_eV_per_angstrom": 0.285, "dopants": {"Ce": {"effective_coordination_number": 4.94, "oxygen_bond_angstrom": 2.245, "share_of_its_oxygens_on_Si": 0.35, "share_of_its_oxygens_on_Hf": 0.58}, "Gd": {"effective_coordination_number": 5.72, "oxygen_bond_angstrom": 2.306, "share_of_its_oxygens_on_Si": 0.5, "share_of_its_oxygens_on_Hf": 0.56}}, "Si_O_Si_bridges": 37, "oxygens_on_one_Si": 21, "O_O_bonds": 0}, "structure_from_the_learned_potentials": {"cell_angstrom": [10.5, 10.5, 31.0], "elements": "Si O O Si O O Si O O O O O O O O O O O Si Si O Si O O O O Si Si O O Si O O Si Si O Si O Si Si O O O O Si Si O O O O O O O Si Si O O O Si Si Si O O Si O O O Si O O O Si O O O O Hf O O O O Hf O O O O Hf O O O O O O Hf O Hf O O Hf O O O O Hf Hf Hf Hf Hf O Hf Hf Hf Hf O Hf Hf Hf O Hf O O O O Hf O Hf O O O O O O O O O O Hf O O Hf O Hf O O Ce Gd O O O O Gd O O O O O Gd O Ce O O O Ce O O Ce Gd O O O Ce O Gd O O Ce Gd", "tags": "001001101000110110010000100110111011001001111000011011011100100101110101111211211112112222121222212212221121211121221122111221112212122211222112111111111111111111111111111111111", "positions_angstrom": [[9.808, 4.388, 6.178], [6.827, 3.411, 7.971], [1.998, 4.737, 13.377], [0.954, 9.727, 6.625], [6.502, 7.398, 5.629], [4.826, 6.534, 9.968], [2.907, 4.427, 9.272], [2.878, 5.903, 8.533], [8.579, 7.467, 9.952], [0.759, 0.532, 5.639], [5.803, 4.938, 6.181], [9.678, 7.114, 7.633], [6.158, 4.563, 10.563], [5.6, 9.86, 10.711], [9.866, 4.404, 7.792], [3.098, 8.365, 9.408], [9.974, 2.676, 14.502], [4.779, 7.23, 7.466], [6.358, 0.833, 6.613], [10.455, 8.522, 16.696], [8.28, 4.0, 5.783], [10.03, 7.358, 6.07], [0.396, 3.266, 5.685], [7.738, 0.859, 7.512], [5.799, 1.97, 10.018], [0.888, 8.255, 5.944], [6.811, 3.658, 6.375], [9.234, 8.111, 11.349], [6.251, 7.308, 11.824], [4.859, 0.7, 7.329], [0.034, 3.396, 8.799], [4.058, 2.777, 14.805], [5.881, 9.599, 13.303], [3.263, 0.778, 7.763], [5.811, 3.478, 9.344], [2.74, 4.123, 10.837], [3.914, 7.117, 8.809], [10.159, 9.804, 7.647], [9.938, 1.469, 10.845], [6.037, 6.415, 6.824], [4.265, 3.652, 8.79], [3.063, 0.385, 16.177], [9.204, 1.54, 12.231], [1.574, 3.637, 8.683], [5.49, 5.954, 11.283], [0.844, 1.93, 6.49], [7.196, 6.24, 7.983], [6.655, 10.052, 5.632], [10.175, 5.834, 5.503], [7.385, 2.652, 13.745], [8.672, 0.448, 14.61], [2.39, 1.992, 7.053], [4.207, 8.848, 18.076], [6.408, 8.967, 11.909], [7.415, 8.677, 6.026], [1.013, 1.167, 10.897], [9.838, 3.014, 10.155], [3.477, 0.692, 9.403], [9.21, 0.554, 8.159], [8.287, 7.394, 8.401], [8.772, 1.838, 13.782], [6.299, 2.237, 5.768], [8.869, 8.301, 5.382], [4.796, 0.786, 10.519], [10.222, 1.77, 7.689], [9.554, 7.036, 12.484], [0.111, 8.904, 10.983], [8.161, 1.752, 18.339], [7.6, 8.695, 7.668], [9.121, 0.588, 9.74], [2.43, 9.941, 7.293], [3.207, 5.868, 13.492], [1.346, 7.737, 19.516], [9.636, 8.404, 15.293], [9.646, 2.641, 21.644], [6.339, 8.969, 25.607], [9.838, 3.856, 16.337], [2.773, 5.236, 21.943], [2.84, 8.972, 25.609], [9.98, 7.844, 21.459], [7.78, 8.246, 20.21], [0.8, 6.277, 18.022], [8.171, 5.449, 19.937], [4.585, 6.567, 23.604], [1.147, 5.311, 19.944], [3.144, 2.579, 21.218], [4.583, 2.569, 25.181], [9.837, 6.53, 25.566], [1.087, 9.291, 23.796], [2.837, 3.717, 25.618], [6.817, 9.638, 17.441], [6.334, 1.276, 25.552], [6.044, 6.662, 18.127], [2.837, 10.406, 24.075], [1.079, 1.321, 23.596], [6.339, 10.407, 24.079], [4.583, 1.316, 23.595], [2.818, 7.76, 21.764], [9.838, 10.411, 24.082], [9.839, 8.974, 25.613], [9.858, 5.356, 21.927], [4.588, 9.289, 23.79], [8.087, 1.32, 23.599], [4.589, 7.823, 25.185], [1.052, 1.345, 21.396], [9.868, 4.09, 20.237], [1.084, 2.569, 25.186], [2.744, 3.874, 19.815], [6.332, 3.718, 25.608], [1.161, 6.724, 21.451], [8.23, 6.732, 21.478], [3.146, 3.832, 16.41], [8.09, 7.823, 25.186], [6.364, 5.795, 21.967], [6.335, 5.157, 24.085], [2.836, 5.158, 24.091], [4.454, 6.411, 21.522], [1.185, 0.024, 19.952], [1.088, 7.825, 25.19], [9.835, 1.278, 25.556], [0.966, 2.8, 19.927], [4.606, 0.357, 19.736], [3.642, 5.622, 15.061], [9.837, 5.16, 24.092], [8.09, 6.569, 23.603], [6.24, 8.398, 18.983], [8.309, 3.009, 19.39], [4.981, 8.014, 20.483], [8.088, 4.043, 23.798], [8.091, 9.292, 23.793], [6.42, 0.172, 22.005], [2.837, 6.53, 25.562], [9.786, 0.144, 21.863], [2.833, 1.276, 25.546], [1.086, 4.044, 23.804], [6.34, 6.527, 25.556], [8.027, 1.432, 21.401], [9.731, 7.677, 17.906], [4.582, 4.04, 23.793], [8.085, 2.571, 25.185], [9.834, 3.72, 25.618], [4.761, 1.368, 21.487], [4.508, 5.528, 12.515], [1.083, 6.572, 23.608], [6.429, 4.5, 18.945], [2.981, 9.22, 20.167], [2.644, 5.428, 17.666], [1.903, 1.098, 13.741], [8.322, 0.544, 19.455], [0.111, 10.01, 17.249], [0.392, 6.9, 14.163], [1.326, 3.0, 16.349], [7.859, 4.254, 16.322], [10.116, 4.614, 18.179], [4.527, 5.004, 19.956], [8.024, 9.156, 11.797], [9.904, 9.276, 19.73], [6.614, 2.079, 17.825], [4.14, 7.119, 16.706], [3.919, 1.027, 11.87], [2.478, 7.299, 13.28], [3.451, 2.803, 18.19], [6.304, 3.128, 15.541], [9.255, 1.908, 17.164], [5.166, 4.367, 16.908], [4.621, 0.635, 17.608], [2.046, 9.591, 10.795], [6.298, 2.58, 21.031], [0.147, 5.574, 15.837], [5.428, 8.102, 15.509], [7.212, 9.455, 15.348], [1.419, 7.754, 16.493], [4.116, 0.516, 14.211], [5.789, 0.744, 15.561], [2.868, 0.158, 21.976], [2.174, 2.761, 12.535], [0.748, 1.001, 15.807]]}, "structure_after_r2SCAN": {"cell_angstrom": [10.5, 10.5, 31.0], "elements": "Si O O Si O O Si O O O O O O O O O O O Si Si O Si O O O O Si Si O O Si O O Si Si O Si O Si Si O O O O Si Si O O O O O O O Si Si O O O Si Si Si O O Si O O O Si O O O Si O O O O Hf O O O O Hf O O O O Hf O O O O O O Hf O Hf O O Hf O O O O Hf Hf Hf Hf Hf O Hf Hf Hf Hf O Hf Hf Hf O Hf O O O O Hf O Hf O O O O O O O O O O Hf O O Hf O Hf O O Ce Gd O O O O Gd O O O O O Gd O Ce O O O Ce O O Ce Gd O O O Ce O Gd O O Ce Gd", "tags": "001001101000110110010000100110111011001001111000011011011100100101110101111211211112112222121222212212221121211121221122111221112212122211222112111111111111111111111111111111111", "positions_angstrom": [[9.808, 4.388, 6.178], [6.827, 3.411, 7.971], [2.04, 5.031, 13.224], [0.954, 9.727, 6.625], [6.502, 7.398, 5.629], [4.899, 6.471, 9.862], [2.909, 4.428, 9.27], [2.878, 5.903, 8.533], [8.599, 7.532, 9.941], [0.759, 0.532, 5.639], [5.803, 4.938, 6.181], [9.678, 7.114, 7.633], [6.247, 4.549, 10.515], [5.686, 9.862, 10.607], [9.866, 4.404, 7.792], [3.149, 8.363, 9.455], [10.308, 2.85, 14.162], [4.779, 7.23, 7.466], [6.358, 0.833, 6.613], [10.439, 8.548, 16.47], [8.28, 4.0, 5.783], [10.03, 7.358, 6.07], [0.396, 3.266, 5.685], [7.738, 0.859, 7.512], [5.842, 1.967, 9.973], [0.888, 8.255, 5.944], [6.811, 3.658, 6.375], [9.258, 8.084, 11.366], [6.327, 7.329, 11.679], [4.859, 0.7, 7.329], [0.055, 3.405, 8.798], [4.033, 2.934, 14.34], [5.863, 9.588, 13.19], [3.263, 0.778, 7.763], [5.824, 3.471, 9.324], [2.734, 4.115, 10.833], [3.914, 7.117, 8.809], [10.159, 9.804, 7.647], [10.087, 1.372, 10.774], [6.037, 6.415, 6.824], [4.265, 3.652, 8.79], [3.276, 0.451, 16.04], [9.382, 1.37, 12.166], [1.588, 3.652, 8.65], [5.597, 5.956, 11.174], [0.844, 1.93, 6.49], [7.196, 6.24, 7.983], [6.655, 10.052, 5.632], [10.175, 5.834, 5.503], [7.662, 2.68, 13.572], [9.054, 0.614, 14.628], [2.39, 1.992, 7.053], [4.617, 8.802, 17.732], [6.449, 8.974, 11.816], [7.415, 8.677, 6.026], [1.143, 1.056, 10.758], [9.92, 2.946, 10.156], [3.526, 0.678, 9.374], [9.21, 0.554, 8.159], [8.287, 7.394, 8.401], [9.077, 1.906, 13.651], [6.299, 2.237, 5.768], [8.869, 8.301, 5.382], [4.838, 0.776, 10.44], [10.222, 1.77, 7.689], [9.536, 6.916, 12.415], [0.159, 8.864, 11.106], [8.506, 1.835, 18.078], [7.6, 8.695, 7.668], [9.139, 0.544, 9.732], [2.43, 9.941, 7.293], [3.319, 6.097, 13.268], [1.649, 7.812, 19.151], [9.564, 8.419, 15.099], [10.12, 2.7, 21.35], [6.742, 9.008, 25.222], [10.16, 3.951, 16.069], [3.161, 5.297, 21.572], [3.243, 9.01, 25.224], [10.363, 7.891, 21.172], [8.141, 8.35, 19.997], [1.096, 6.376, 17.682], [8.636, 5.495, 19.654], [4.988, 6.605, 23.22], [1.518, 5.384, 19.603], [3.651, 2.68, 20.724], [4.986, 2.607, 24.796], [10.24, 6.569, 25.181], [1.49, 9.33, 23.411], [3.24, 3.756, 25.234], [7.062, 9.822, 17.186], [6.738, 1.314, 25.167], [6.566, 6.762, 18.064], [3.24, 10.445, 23.691], [1.482, 1.359, 23.211], [6.742, 10.445, 23.694], [4.986, 1.354, 23.21], [3.171, 7.823, 21.4], [10.241, 10.449, 23.697], [10.242, 9.012, 25.229], [10.277, 5.411, 21.593], [4.991, 9.328, 23.405], [8.49, 1.358, 23.215], [4.992, 7.861, 24.801], [1.444, 1.414, 21.038], [10.317, 4.146, 19.94], [1.488, 2.607, 24.801], [3.107, 3.984, 19.386], [6.735, 3.756, 25.224], [1.527, 6.777, 21.112], [8.646, 6.806, 21.163], [3.367, 3.998, 16.055], [8.493, 7.861, 24.801], [6.74, 5.773, 21.482], [6.738, 5.196, 23.7], [3.239, 5.196, 23.706], [4.802, 6.508, 21.184], [1.568, 0.134, 19.578], [1.491, 7.863, 24.806], [10.238, 1.316, 25.172], [1.39, 2.868, 19.583], [5.129, 0.316, 19.418], [3.715, 5.934, 14.842], [10.24, 5.199, 23.707], [8.493, 6.607, 23.219], [6.617, 8.599, 18.793], [8.729, 3.009, 19.226], [5.367, 8.137, 20.241], [8.491, 4.081, 23.414], [8.494, 9.33, 23.408], [6.848, 0.303, 21.626], [3.24, 6.568, 25.177], [10.174, 0.218, 21.474], [3.236, 1.314, 25.162], [1.489, 4.082, 23.419], [6.743, 6.565, 25.172], [8.458, 1.527, 21.078], [9.904, 7.61, 17.694], [4.986, 4.078, 23.409], [8.488, 2.61, 24.801], [10.238, 3.758, 25.233], [5.129, 1.396, 21.147], [4.597, 5.565, 12.385], [1.486, 6.61, 23.223], [6.836, 4.484, 19.109], [3.34, 9.252, 19.765], [2.94, 5.499, 17.38], [1.986, 1.041, 13.596], [8.612, 0.593, 19.151], [0.033, 10.023, 17.082], [0.575, 6.998, 13.951], [1.613, 3.092, 16.024], [8.219, 4.317, 15.945], [10.461, 4.676, 17.896], [4.822, 5.192, 19.546], [8.077, 9.145, 11.879], [10.244, 9.345, 19.44], [6.991, 2.251, 17.56], [4.894, 6.899, 16.602], [3.983, 1.034, 11.787], [2.659, 7.546, 12.849], [3.846, 2.931, 17.748], [6.613, 3.24, 15.33], [9.647, 2.059, 16.961], [5.405, 4.63, 16.454], [4.984, 0.694, 17.327], [2.186, 9.462, 11.063], [6.649, 2.732, 20.678], [0.475, 5.656, 15.618], [6.206, 7.868, 15.297], [7.492, 9.511, 15.062], [1.417, 7.942, 16.108], [4.245, 0.576, 14.011], [5.974, 0.931, 15.324], [3.281, 0.264, 21.58], [2.208, 2.896, 12.644], [0.983, 0.997, 15.73]]}, "run_times": ["melt and quench of 2 cells with the learned potential PET-MAD, 64 runs (177 atoms): 2,506 to 5,642 s each on 4 vCPUs (AMD EPYC, Intel Xeon).", "r²SCAN relaxation in VASP, 128 runs (177 atoms): 2,319 to 20,330 s each on 16 vCPUs (AMD EPYC, Intel Xeon).", "HSE06 single point in VASP, 4 runs (177 atoms): 1,984 to 5,320 s each on 16 vCPUs (AMD EPYC)."]}